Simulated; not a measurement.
{"formula": "CsCdPdF6", "space_group": "Imma", "property": "relaxed structure and formation energy", "method": {"name": "r²SCAN", "program": "dft", "known_error": "On oxides and halides in our tests, it missed measured formation enthalpies by 0.07 eV per atom and volumes by 1% on average. Its competing phases and elements may have used any of our builds. Put on one zero, their energies agreed within 0.13 meV per atom in nine of ten, but about one magnetic run in fifty ended in another state."}, "notes": ["The hull is built from a list of measured and predicted phases of these elements, in the same method. Most of those were relaxed by a learned potential and then loosely by DFT, which in a few left the potential's cell as it was.", "In our tests the cohesive energies of 22 transition metals missed by 0.4 eV per atom on average, and a compound carries its elements' errors in proportion.", "A label such as F1 counts that element's sites, in the structure's order.", "The formation energy is relative to bcc Cs, hcp Cd, fcc Pd (ferromagnetic in r²SCAN, unlike the real metal; the moments lower that metal by about 10 meV per Pd atom) and F₂ molecules.", "Our list of phases has no other structure of this formula, so none was compared.", "Its gap is called direct or indirect in the zone of the magnetic cell, which is twice as large as the crystal's primitive cell and folds its bands.", "r²SCAN can choose the wrong magnetic order, or give one to a crystal that really has none."], "caution": "Some of these results are doubtful; see the notes after them.", "values": {"formation_energy_eV_per_atom": -2.203, "energy_above_hull_meV_per_atom": 43, "cohesive_energy_eV_per_atom": 3.44, "band_gap_eV": 0.66, "gap_is_direct": true, "least_direct_gap_eV": 0.66, "density_g_per_cm3": 4.77, "volume_Å3_per_atom": 18.03, "magnetic_order": "antiferromagnetic", "kind_of_order_is_decided_in_this_method": true, "net_moment_μB_per_formula_unit": 0.0, "dimensions_of_bonding": 3, "is_polar": false, "nearest_neighbours_Å": {"Pd–F": 1.96, "Cd–F": 2.16, "Cs–F": 3.06}, "neighbours": {"Cs": "10 F at 3.06 to 3.54 Å [2 more F at 3.95 Å]", "Cd": "6 F (2 at 2.16 and 4 at 2.28 Å) [CdF₆ octahedron, angles 71 to 109°]", "Pd": "6 F (4 at 1.96 and 2 at 2.10 Å) [PdF₆ octahedron]", "F1": "2 Cd at 2.16 Å (123° apart) and 1 Cs at 3.06 Å", "F2": "2 Pd at 2.10 Å (160° apart) and 1 Cs at 3.30 Å", "F3": "1 Pd at 1.96 Å, 1 Cd at 2.28 Å (Pd–F–Cd 128°) and 2 Cs at 3.31 and 3.54 Å"}, "shortest_distances_of_other_pairs_Å": {"Cd–Cd": 3.79, "Cd–Pd": 3.82}, "lowest_mixture_of_other_formulas": [{"formula": "Cs2PdF6", "space_group": "Fm-3m", "share_of_atoms": 0.5, "formation_energy_eV_per_atom": -2.358, "structure_is_from": "the Materials Project"}, {"formula": "CdF2", "space_group": "Fm-3m", "share_of_atoms": 0.333, "formation_energy_eV_per_atom": -2.495, "structure_is_from": "the Materials Project"}, {"formula": "PdF2", "space_group": "Pa-3", "share_of_atoms": 0.167, "formation_energy_eV_per_atom": -1.412, "structure_is_from": "the Materials Project"}], "energy_above_that_mixture_meV_per_atom": 43}, "structure": {"cell": {"a": 7.574, "b": 8.271, "c": 10.358}, "sites": [["Cs", "4e", 0, 0.25, 0.6452], ["Cd", "4c", 0.25, 0.25, 0.25], ["Pd", "4a", 0, 0, 0], ["F", "4e", 0, 0.25, 0.3494], ["F", "4e", 0, 0.25, 0.9642], ["F", "16j", 0.1839, 0.0263, 0.1313]], "relaxed_in": "r²SCAN", "before_relaxation": {"source": "a calculated one from the Alexandria database", "space_group": "Imma", "cell": {"a": 7.685, "b": 8.398, "c": 10.533}, "sites": [["Cs", "4e", 0, 0.25, 0.6418], ["Cd", "4c", 0.25, 0.25, 0.25], ["Pd", "4a", 0, 0, 0], ["F", "4e", 0, 0.25, 0.3497], ["F", "4e", 0, 0.25, 0.9747], ["F", "16j", 0.1845, 0.0232, 0.1316]]}}, "notes_on_the_results": {"notes": ["DFT reaches this structure both by itself and after a learned potential has taken the relaxation's first steps. No distortion of lower symmetry was looked for, except any that an order of spins or orbitals brings, so the crystal may be unstable against one.", "Through its 6 F, Cd shares corners with 2 Cd (Cd–F–Cd 123°) and 4 Pd. Through its 6 F, Pd shares corners with 4 Cd and 2 Pd (Pd–F–Pd 160°). That count leaves out Cs.", "The PdF₂ in the mixture lies 2 meV per atom below its usual form, which is in space group P4_2/mnm (COD 2310524).", "Without a U, the gap in r²SCAN of a compound with moments on an open d shell can be several times too narrow."]}, "run_times": {"relaxation_and_ground_state": ["The learned potential PET-MAD, first guess at the structure, which DFT may not use (18 atoms): 14 s on 4 vCPUs (AMD EPYC).", "r²SCAN single point, 8 runs (18 atoms): from 17 s (3×3×3 k-mesh, spin-polarised) to 36 s (128 k-points) on 4 vCPUs (Intel Xeon), summing to 3.4 min.", "r²SCAN single point, 10 runs: from 13 s (36 atoms, 36 k-points, spin-polarised, light settings) to 39 s (36 atoms, 32 k-points, spin-polarised, light settings) on 16 vCPUs (Intel Xeon), summing to 3.8 min.", "r²SCAN relaxation, 4 runs: from 6 s (18 atoms, 4×4×4 k-mesh, 7 steps) to 2.2 min (36 atoms, 72 k-points, spin-polarised, 7 steps) on 16 vCPUs, summing to 2.8 min.", "r²SCAN relaxation (18 atoms, 3×3×3 k-mesh, 5 steps): 21 s on 4 vCPUs (Intel Xeon).", "r²SCAN single point, 2 runs (spin-polarised): 63 s (18 atoms, 288 k-points) and 2.7 min (36 atoms, 72 k-points) on 16 vCPUs.", "r²SCAN relaxation (36 atoms, 72 k-points, spin-polarised, 7 steps): 13 min on 32 vCPUs (Intel Xeon).", "r²SCAN single point with band energies, 3 runs (36 atoms, 72 k-points, spin-polarised): from 16 s (bands at 10 k-points) to 36 s (bands at 73 k-points) on 16 vCPUs (AMD EPYC), summing to 71 s.", "Together these used 10 vCPU-hours."]}}